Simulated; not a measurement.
{"formula": "Ba(ClO3)2·H2O", "space_group": "C2/c", "property": "lattice thermal conductivity", "of": {"temperature_K": 600}, "method": {"name": "the phonons' Boltzmann equation with three-phonon, four-phonon and isotope scattering, and wave-like tunnelling between branches, on forces from r²SCAN", "program": "The DFT code, phono3py 4.13 and FourPhonon 1.3, with our own scripts for the force constants", "known_error": "In our tests near 300 K, some in PBEsol, crystals that were too anharmonic for this method or had imaginary modes came out at 0.3 to 4 times the measured value."}, "notes": ["An element's sites are numbered in the order in which the structure lists them.", "Wavevectors q are in the reciprocal axes of the conventional cell.", "The remaining notes are on the crystal's structure and ground state.", "The gap in r²SCAN is typically 20 to 30% too narrow, by our tests."], "caution": "Some of these results are doubtful; see the notes after them.", "values": {"conductivity_W_per_m_K": null}, "structure": {"cell": {"a": 12.572, "b": 7.858, "c": 8.922, "beta": 131.6}, "sites": [["Ba", "4e", 0, 0.1441, 0.25], ["H", "8f", 0.0419, 0.2715, 0.8651], ["Cl", "8f", 0.1953, 0.4755, 0.6928], ["O", "4e", 0, 0.8008, 0.25], ["O", "8f", 0.1153, 0.3605, 0.1191], ["O", "8f", 0.1523, 0.0174, 0.6364], ["O", "8f", 0.191, 0.4106, 0.5306]], "relaxed_in": "r²SCAN", "starting_structure": "a measured one from the Crystallography Open Database"}, "ground_state": {"method": "r²SCAN", "program": "dft", "energy_above_hull_meV_per_atom": 97, "magnetic_order": "none"}, "notes_on_the_results": {"notes": ["The conductivity isn't settled, since the calculation gives its phonons a mean width of 75.3% of their frequencies, counting none as over 100%, which is too wide for the method, whose limit is 8%. That width may be the method's error, since the crystal has stiff bonds, with phonons up to 3728 cm⁻¹, and where such bonds swing, as in a molecular ion, this method can overstate four-phonon scattering. Without four-phonon scattering, whose calculated rates are unsure once they are so high, the mean width would be 6.6%. The fitted force constants give no imaginary phonon.", "The solution itself came to 1.29 W/(m K), as a mean over directions. That and the figures below may be far off, and count as no values. In our tests, crystals that were too anharmonic mostly came out at 0.4 to 0.9 times their measured conductivities, but CuI at 4 times. The force constants were fitted to the forces in 70 randomly displaced supercells, with Born charges found by perturbation theory with r²SCAN.", "By direction, the solution came to 0.70 W/(m K) along a, 1.18 along b and 1.48 along c, and its principal values are 0.69, 1.18 and 2.01. The lowest lies 2° from a.", "The heat capacity is 2.52 MJ/(m³ K). In displacements as large as classical thermal motion's, the cubic forces are 23% of the harmonic ones. The strongest bonds set that figure, which says little of a loosely held atom. Over all the modes, most of which carry little heat, the phonons' widths are on average 75.3% of their frequencies, and would be 6.6% without four-phonon scattering. Four-phonon collisions make 83% of the scattering of those that carry the heat.", "Half of the heat is carried by phonons below 41 cm⁻¹, and nine tenths below 935, in a spectrum that reaches 3728 and whose widest gap runs from 1615 to 3637. Half is carried by free paths of over 0.17 nm, in modes that hold 0.47% of the heat capacity. Half is carried by phonons that are faster than 2.0 km/s, and half by those that live longer than 0.13 ps. These medians follow whichever modes still carry the heat, so more scattering can raise them. Those figures are of the mean over directions. In the worst one, half of the heat is carried by modes that hold 0.20% of the heat capacity, and the carriers' velocities have a median component that way of 1.5 km/s, and their lifetimes a median of 0.14 ps. In the best, those are 0.37%, 1.5 km/s and 0.12 ps.", "By frequency, in steps of 100 cm⁻¹ from zero, the shares of the heat are 66, 20, 1, 0, 0, 0, 0, 0, 0 and 9%, with 4% above 1000. By branch, counted from the lowest at each wavevector, the first 6 carry 13, 33, 11, 1, 0 and 1%, and the other 66 together 41%.", "These are the 8 modes with the largest shares of the heat on this mesh of 210 wavevectors, each with its number of equivalent wavevectors, its frequency, speed and lifetime, and their joint share: branch 2 at q = (1/3, 0, 0), ×2, 29 cm⁻¹, 2.4 km/s, 1.5 ps, 11.1%; branch 2 at q = (0, 0, 1/5), ×2, 25 cm⁻¹, 2.5 km/s, 0.56 ps, 4.8%; branch 3 at q = (1/3, 0, −1/5), ×2, 35 cm⁻¹, 3.5 km/s, 0.24 ps, 4.0%; branch 2 at q = (1/3, 0, −1/5), ×2, 19 cm⁻¹, 2.3 km/s, 0.50 ps, 3.4%; branch 3 at q = (0, 1/7, 0), ×2, 22 cm⁻¹, 3.6 km/s, 0.34 ps, 3.3%; branch 1 at q = (0, 1/7, 0), ×2, 10 cm⁻¹, 1.7 km/s, 1.4 ps, 3.0%; branch 2 at q = (1/3, 1/7, −1/5), ×4, 26 cm⁻¹, 2.2 km/s, 0.26 ps, 2.6%; branch 2 at q = (0, 1/7, 0), ×2, 16 cm⁻¹, 2.6 km/s, 0.39 ps, 2.0%. The modes nearest Γ also stand for the longer waves that the mesh misses, so their shares, and those of the lowest frequencies, depend on the mesh. The four-phonon rates are sampled at random, so the lifetime and share of a mode that is scattered mostly that way can be far off.", "It would be 26% higher without four-phonon scattering, the same with one isotope of each element, and the same by relaxation times, which treat every collision as resisting the flow. Tunnelling between modes gives 99% of it, or 1.3 W/(m K), which is left out of the shares of the heat above. In grains of 100 nm, whose walls scatter every phonon, it is 1.29 W/(m K), or 100% as much. That includes 1.3 W/(m K) of tunnelling, which was calculated again with the walls' scattering added to the modes' widths. Of the heat in those grains, tunnelling aside, half is carried below 41 cm⁻¹ and nine tenths below 936, and the lowest three branches carry 57%. With tunnelling, the conductivity within such a grain is 0.70 W/(m K) along a, 1.18 along b and 1.48 along c. Tunnelling isn't calculated again for the mean values without four-phonon scattering and with one isotope of each element, but is held at 1.3 W/(m K).", "By the fitted force constants, the lowest optical mode at Γ is 48 cm⁻¹, with 81% of its kinetic energy on O (59% on O1 and 16% on O3); and the lowest mode of the waves that double the cell, at q = (1/2, 1/2, 1/2), is 36 cm⁻¹, with 48% of its kinetic energy on Ba, 36% on O (11% on O1 and 10% on O4) and 15% on Cl. Under 40 cm⁻¹ the fit can be off by tens of cm⁻¹, and can hide a weak instability. A mode can be low because its atoms are heavy, so these shares needn't show which atom is held most loosely.", "At 600 K its phonons are strongly damped. Heat then also shifts their frequencies, which is left out, and can change the value by a third or more. The widths and the four-phonon share may be too high, and the conductivity too low, since the crystal has stiff bonds, with phonons up to 3728 cm⁻¹, and where such bonds swing, as in a molecular ion, this method can overstate four-phonon scattering. Hydrogen's zero-point motion is large, and its effect on the force constants is left out. In our test, r²SCAN gave LiH 1.5 times its measured conductivity, and NaH 3 times a pressed pellet's.", "A separate calculation of its harmonic spectrum, by frozen waves, found no imaginary mode at its own wavevectors."]}, "run_times": {"this_property": ["Drawing of randomly displaced supercells: 3 s on 4 vCPUs (AMD EPYC).", "r²SCAN single point, 62 runs: from 4 s (96 atoms, 2 k-points) to 21 s (120 atoms, 6 k-points) on 16 vCPUs, summing to 9.8 min.", "r²SCAN single point, 12 runs: from 16 s (72 atoms, 2 k-points) to 25 s (120 atoms, 1 k-point) on 4 vCPUs (AMD EPYC), summing to 4.0 min.", "r²SCAN DFPT permittivity and Born charges with their ground state (24 atoms, 3×3×3 k-mesh, further k-points of its own for the field's response): 13 s on 16 vCPUs (AMD EPYC).", "phono3py and FourPhonon, phonon Boltzmann transport with three-phonon scattering and randomly sampled four-phonon processes, after a fit of force constants to given forces (24 atoms, 210 three-phonon q-points): 5.0 min on 16 vCPUs (AMD EPYC).", "Together these used 4.2 vCPU-hours."]}}